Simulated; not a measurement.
{"formula": "Nb5Mn4Fe", "space_group": "P4/mmm", "property": "orbital make-up of the electronic states", "method": {"name": "r²SCAN, with Löwdin's projections of the states", "program": "our DFT code", "known_error": "In our tests on 61 crystals, our DFT code and VASP agreed within 0.05 eV on a centre and 1 point on a share nine times in ten, but another choice of orbitals often changes a share by 10 to 60% of itself, and typically moves a centre by 0.1 eV, or by 0.3 for an early metal's d and 0.7 for a metal's p."}, "notes": ["Our DFT code projects the states on free atoms' orbitals, made orthogonal by Löwdin's method, and our own script averages over energy, so counts and shares are approximate.", "A shell's centre is the mean energy of the middle 80% of its filled states, over all its element's atoms, and its marks are the means around their 10% and 90% points. Its count includes its share of the bonds, so a formally empty shell has one too.", "Energies are from the Fermi level, and states are counted down to −12 eV, or −17 for Nb 4d. A shell may have gaps between its marks, so its centre is a mean and needn't be a level. Weight in a distant band can pull a mark far out, and the centre too.", "Densities of states are of both spins, and are converged to about 5%, except beside narrow peaks and in dips. Those at the Fermi level are averaged over about 0.1 eV, so beside a steep edge they take in its tail.", "The rest of the states lies in shells that aren't named, such as most elements' outer s, or in no orbital, as between the atoms. Most metals' empty p shells aren't projected on, so their neighbours' counts and shares take in part of that weight.", "The remaining notes are on the crystal's structure and ground state.", "r²SCAN puts the magnetic metals Cr, Fe and Co too low in energy beside many of their compounds, so one that has been made can seem unstable, most of all where that element is among its competing phases.", "r²SCAN can give a metal moments that are too large, or that the real one lacks, and can choose the wrong order."], "caution": "The crystal's structure or ground state is in some doubt; see the notes after the results.", "structure": {"cell": {"a": 3.056, "c": 15.28}, "sites": [["Nb", "1a", 0, 0, 0], ["Nb", "2g", 0, 0, 0.1996], ["Nb", "2g", 0, 0, 0.3989], ["Mn", "2h", 0.5, 0.5, 0.0997], ["Mn", "2h", 0.5, 0.5, 0.2995], ["Fe", "1d", 0.5, 0.5, 0.5]], "relaxed_in": "r²SCAN", "starting_structure": "a calculated one from the Alexandria database"}, "values": {"filled_shells": {"Nb 4d": {"electrons_per_atom": 4.3, "centre_eV": -2.78, "lower_mark_eV": -4.4, "upper_mark_eV": -1.1}, "Mn 3d": {"electrons_per_atom": 5.9, "centre_eV": -1.93, "lower_mark_eV": -3.6, "upper_mark_eV": -0.8}, "Fe 3d": {"electrons_per_atom": 6.8, "centre_eV": -2.19, "lower_mark_eV": -3.9, "upper_mark_eV": -0.7}}, "states_at_the_fermi_level_per_eV_per_atom": 0.51, "mean_states_per_eV_per_atom_in_ranges_from_the_fermi_level": {"−1.5 to 0 eV": 1.09, "−0.3 to 0 eV": 0.44, "0 to 0.3 eV": 0.46, "0 to 1.5 eV": 1.23}, "shares_at_the_fermi_level_percent": {"Nb 4d": 40, "Mn 3d": 29, "Fe 3d": 17, "the rest": 14}, "states_at_the_fermi_level_per_eV_per_atom_of_its_element": {"Nb 4d": 0.4, "Mn 3d": 0.37, "Fe 3d": 0.86}}, "ground_state": {"method": "r²SCAN", "program": "our DFT code", "energy_above_hull_meV_per_atom": 78, "magnetic_order": "ferromagnetic", "kind_of_order_is_decided_in_this_method": false}, "notes_on_the_results": {"notes": ["Within 1.5 eV of the Fermi level the density of states, per eV and atom and averaged over about 0.1 eV, is highest (2.63) at +1.10 eV. Within 1.5 eV of the Fermi level it is lowest (0.42) at −0.10 eV.", "The remaining notes are on the crystal's structure and ground state.", "The magnetic order is undecided, since the lowest states are too close to rank with confidence."]}, "run_times": {"this_property": ["Our DFT code, r²SCAN single point with density of states (10 atoms, 432 k-points, 2,205-point k-mesh for the density of states, spin-polarised): 40 s on 16 vCPUs (Intel Xeon)."]}}